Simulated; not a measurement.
{"formula": "C7H8O5", "space_group": "C2/c", "property": "spin–orbit splittings at the band edges", "method": {"name": "r²SCAN with spin–orbit coupling", "program": "dft", "known_error": "In our tests on 11 semiconductors with no atom heavier than tellurium, r²SCAN's split-off energies were typically 5% under the measured ones (in Carrier and Wei, arXiv:cond-mat/0403409), while its gaps are usually too narrow, and its spin splittings have had only one test against measurement (Sakano et al., arXiv:1205.3005)."}, "notes": ["The bands, and so the gap, were made self-consistent with spin–orbit coupling, with no atom moved.", "The crystal has an inversion, which with time reversal keeps every level twofold, so no band's spins are split.", "Coordinates of k are in the reciprocal axes of the conventional cell.", "The remaining notes are on the crystal's structure and ground state.", "In a crystal of molecules, the gap in r²SCAN+rVV10 was typically 35 to 45% narrower than by G₀W₀ in our tests."], "values": {"r²SCAN_gap_without_the_coupling_eV": 4.04, "r²SCAN_gap_with_the_coupling_eV": 4.04, "valence_top_at": "zone-boundary point k = (0, 1, 0)", "conduction_bottom_at": "zone-boundary point k = (0, 1, 0)", "valence_spin_splitting_meV": 0, "valence_spin_splitting_coefficient_α_eV_Å": 0, "conduction_spin_splitting_meV": 0, "conduction_spin_splitting_coefficient_α_eV_Å": 0}, "structure": {"cell": {"a": 6.228, "b": 15.521, "c": 7.539, "beta": 108.72}, "sites": [["C", "4e", 0, 0.0728, 0.25], ["C", "8f", 0.1003, 0.2066, 0.7096], ["C", "8f", 0.2065, 0.0253, 0.2373], ["C", "8f", 0.2378, 0.127, 0.7757], ["H", "8f", 0.0353, 0.2083, 0.5569], ["H", "8f", 0.2053, 0.2631, 0.7606], ["H", "8f", 0.1687, 0.4779, 0.6225], ["H", "8f", 0.2211, 0.4379, 0.8528], ["O", "4e", 0, 0.1509, 0.25], ["O", "8f", 0.105, 0.3799, 0.0806], ["O", "8f", 0.1503, 0.0593, 0.6607]], "relaxed_in": "r²SCAN+rVV10", "starting_structure": "a measured one from the Crystallography Open Database"}, "ground_state": {"method": "r²SCAN+rVV10", "program": "dft", "energy_above_hull_meV_per_atom": 232, "magnetic_order": "none"}, "notes_on_the_results": {"notes": ["Without the coupling, neither edge is a threefold level that lies clear of the other bands, so no split-off energy is given.", "The remaining notes are on the crystal's structure and ground state.", "Its volume ends 7% smaller than in the measured structure from which it began. The calculation leaves out thermal and zero-point expansion."]}, "run_times": {"this_property": ["r²SCAN single point, 2 runs (40 atoms): 6 s (40 k-points) and 7 s (120 k-points) on 16 vCPUs (AMD EPYC).", "r²SCAN single point with band energies, 2 runs (40 atoms, 40 k-points): 6 s (bands at 5 k-points) and 10 s (bands at 64 k-points) on 16 vCPUs (AMD EPYC).", "r²SCAN+SOC single point with band energies (40 atoms, 40 k-points, with a search for the band edges over many further k-points): 17 s on 16 vCPUs (AMD EPYC).", "Together these used 12 vCPU-minutes."]}}